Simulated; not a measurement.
{"formula": "CdGeAs2", "space_group": "I-42d", "property": "the electronic and static permittivities, Born charges and optical vibrations at Γ", "method": {"name": "the dielectric response, starting from the crystal as relaxed in r²SCAN+D3", "program": "our DFT code", "as_run": ["Our DFT code calculated the response to a field and the vibrations at Γ by perturbation theory in r²SCAN+D3, for the relaxed crystal. The k-mesh may be coarse for the vibrations. It wasn't refined further, since a small error in their forces would change the static permittivity by under 4%."], "in_general": "Perturbation theory gives the electronic permittivity and, except in most magnets, the Born charges. Where it can't take the ground state's functional, another stands in. Harmonic vibrations give the ions' part. Against measurements, r²SCAN's electronic permittivity was typically 5% off (HSE06's 2%), at worst 31% high or 66% low, and the top frequency 3%. Across 120 crystals, r²SCAN's static permittivity was typically 4% off below 20, and 21% above. Our DFT code gives the electrons' response and force constants. A repeat uses VASP. Our own scripts take slopes where runs give only forces or Berry phases, impose symmetry and sum rules, find the modes, and apply Gonze and Lee's formulas.", "caveats": ["In our tests r²SCAN's ε∞ was 7% above measurement in GaAs, but 29% in Cu₂O, whose band edge has d states."]}, "caution": "Some of these results are doubtful; see the notes after them.", "values": {"electronic_permittivity": null, "static_permittivity": null, "refractive_index": null, "birefringence": null, "lowest_optical_vibration_at_Γ_in_cm⁻¹": null, "highest_vibration_at_Γ_without_the_longitudinal_shift_in_cm⁻¹": null, "highest_vibration_at_Γ_with_the_longitudinal_shift_in_cm⁻¹": null}, "structure": {"cell": {"a": 5.951, "c": 11.228}, "sites": [["Cd", "4a", 0, 0, 0], ["Ge", "4b", 0, 0, 0.5], ["As", "8d", 0.2785, 0.25, 0.125]], "relaxed_in": "r²SCAN+D3", "starting_structure": "a calculated one from the Materials Project"}, "notes_on_the_results": {"notes": ["Our DFT code calculated the response to a field and the vibrations at Γ by perturbation theory in r²SCAN+D3, for the relaxed crystal. The k-mesh may be coarse for the vibrations. It wasn't refined further, since a small error in their forces would change the static permittivity by under 4%.", "This tool's values are printed only as calculated, and are too unsure to count as results. In r²SCAN+D3 the least direct gap is only 0.19 eV, which is under the limit that we set for relying on the response to a field. The response to a field didn't converge with the k-points. Our DFT code puts the error of ε∞ at 21.", "Electronic permittivity ε∞, with the ions held: 14.01 in the plane of a and b and 15.44 along c, with a mean of 14.49. Well below the gap and above the vibrations, the mean gives a refractive index of 3.806, and the birefringence is 0.186, with the higher index for a field along c. In r²SCAN+D3, whose gaps are usually too narrow, the least direct gap is only 0.19 eV, so the index and the figures that follow from it may be too large. In our tests r²SCAN's ε∞ was 7% above measurement in GaAs, but 29% in Cu₂O, whose band edge has d states.", "Born charges in e, as means over directions: Cd +2.16 (principal values +1.86, +2.31 and +2.31), Ge +2.00, As −2.08.", "Static permittivity, with the ions free and the cell held: 16.4 in the plane of a and b and 17.4 along c, with a mean of 16.7. Of the 2.24 that the ions add to the mean, 0.66 comes from the vibration at 268 cm⁻¹ (kinetic energy 53% Ge and 46% As), 0.39 from that at 203 cm⁻¹ (73% As and 23% Cd) and 0.38 from that at 158 cm⁻¹ (49% Cd, 30% Ge and 22% As). The lowest vibration that adds 0.1 or more is at 94 cm⁻¹ (40% As, 38% Ge and 23% Cd), and adds 0.13. The polar vibrations' mean frequency, weighted by what each adds and taken over inverse squares, is 175 cm⁻¹. That leaves out those under 70 cm⁻¹, which together add only 0.05.", "Optical vibrations at Γ, without the longitudinal shift, in cm⁻¹: 45* (×2), 70*, 73, 94* (×2), 158* (×2), 186, 193, 194, 199* (×2), 203*, 208, 254, 255* (×2), 267*, 268* (×2). Those marked * are infrared-active. The lowest one's kinetic energy is 62% Cd and 33% As, and the highest one's 53% Ge and 46% As. With the field that a long polar wave brings, the highest frequency in any direction is 278 cm⁻¹."], "on_the_method": {"caveats": ["This tool's values are printed only as calculated, and are too unsure to count as results.", "In r²SCAN+D3, whose gaps are usually too narrow, the least direct gap is only 0.19 eV, so the index and the figures that follow from it may be too large."]}}, "run_times": {"this_calculation": ["Our DFT code, r²SCAN+D3 DFPT Γ-point phonons, permittivity and Born charges with their ground state (8 atoms, 200 k-points, 800-point k-mesh for the field's response in a reduced basis): 5.8 min on 16 vCPUs (AMD EPYC).", "Our DFT code, r²SCAN+D3 DFPT permittivity and Born charges with their ground state (8 atoms, 800 k-points, 1,920-point k-mesh for the field's response in a reduced basis): 15 min on 32 vCPUs (Intel Xeon).", "Together these used 9.6 vCPU-hours."]}}